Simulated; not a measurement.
{"formula": "Mg3TiPt4", "space_group": "P4/mmm", "property": "plasma frequency and Fermi velocity", "method": {"name": "r²SCAN", "program": "The DFT code and BoltzTraP2 26.3.1", "known_error": "In our tests on 28 metals, its plasma frequencies missed the measured ones by 13% in the median and were mostly too high, most of all in the magnets Fe and FeSn, at 1.7 and 2.6 times the measured."}, "notes": ["BoltzTraP2 interpolated the bands from 1056 irreducible k-points. The sums over the Fermi surface are at 300 K, without spin–orbit coupling. The plasma frequency is Drude's, unscreened. All electrons are taken to have one mean free path λ, which isn't calculated. Correlations that make electrons heavier are left out.", "These are the figures of the magnetic order that is given, and can change much with that order.", "The remaining notes are on the crystal's structure and ground state.", "r²SCAN can give a metal moments that are too large, or that the real one lacks, and can choose the wrong order."], "caution": "The crystal's structure or ground state is in some doubt; see the notes after the results.", "values": {"plasma_frequency_eV": 5.36, "rms_fermi_velocity_1e5_m_per_s": 6.7, "resistivity_times_mean_free_path_1e-16_ohm_m2": 12.6, "lowest_plasma_frequency_eV": 4.73, "highest_plasma_frequency_eV": 6.43, "resistivity_times_mean_free_path_along_best_axis_1e-16_ohm_m2": 9.61, "resistivity_times_mean_free_path_along_worst_axis_1e-16_ohm_m2": 15.0, "spin_polarisation_of_current_percent": 1}, "structure": {"cell": {"a": 2.944, "c": 14.304}, "sites": [["Mg", "1a", 0, 0, 0], ["Mg", "2g", 0, 0, 0.2461], ["Ti", "1b", 0, 0, 0.5], ["Pt", "2h", 0.5, 0.5, 0.1236], ["Pt", "2h", 0.5, 0.5, 0.3774]], "relaxed_in": "r²SCAN", "starting_structure": "a calculated one from the Alexandria database"}, "ground_state": {"method": "r²SCAN", "program": "dft", "energy_above_hull_meV_per_atom": 10, "magnetic_order": "ferromagnetic", "kind_of_order_is_decided_in_this_method": false}, "notes_on_the_results": {"notes": ["The plasma frequency is 4.73 eV in the ab plane and 6.43 along c, with a root mean square of 5.36.", "The resistivity times λ is 15.0 × 10⁻¹⁶ Ω m² in the ab plane and 9.61 along c, with a harmonic mean of 12.6.", "The mean plasma frequency is 3.82 eV for the majority spin and 3.76 eV for the minority spin, which add in squares. In these sums the two spins have 0.24 and 0.14 states per eV and atom, with root-mean-square velocities of 5.98 and 7.79 × 10⁵ m/s. With one relaxation time, the current's spin polarisation is 1%, in favour of the majority spin.", "The remaining notes are on the crystal's structure and ground state.", "The magnetic order is undecided, since the lowest states are too close to rank with confidence."]}, "run_times": {"this_property": ["r²SCAN single point with band energies, 8 runs (8 atoms, 784 k-points, spin-polarised): from 17 s (bands at 77 k-points) to 27 s (bands at 528 k-points) on 16 vCPUs (AMD EPYC), summing to 3.0 min.", "BoltzTraP2, band interpolation and Boltzmann transport, 4 runs (8 atoms, 18 bands): from 22 s (429 irreducible k-points) to 30 s (77 irreducible k-points) on 4 vCPUs (AMD EPYC), summing to 1.8 min.", "Together these used 55 vCPU-minutes."]}}